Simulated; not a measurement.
{"material": "amorphous Ge₃₀Se₅₃S₁₇", "family": "infrared chalcogenide glasses", "design": {"base": "Se", "second": "Ge", "second_percent": 30, "third": "S", "third_percent": 17, "fourth": null, "fourth_percent": 0}, "nominal_atomic_percent": {"Ge": 30.0, "S": 17.0, "Se": 53.0}, "method": "One cell of this glass, which learned potentials quenched from the melt and DFT then relaxed. One cell's values scatter about the glass's. The melts were cooled under a load, which was chosen to bring six trial glasses near their measured densities. So fast a quench leaves more disorder than a real glass has, and the composition may really crystallise or unmix. VASP then calculated the cells in r²SCAN+rVV10 at one k-point, without spin. A cell counts as relaxed if no force is over 0.15 eV/Å. A learned potential proposes how the ions follow a strain or a field, and directions in which it slides are pinned. That can leave one cell's modulus a fifth too high. The moduli are Voigt's averages, an upper bound. Neighbours are counted within 0.4 Å of the sum of their covalent radii but not across four-membered rings, and their means are over the atoms. The mean bond length averages each kind of bond's median. The formation energy is from the elements' crystals and molecules, whose runs had their own cutoff and k-meshes, with no correction. The electrons' responses are plain r²SCAN's. The spectrum is of independent electrons on a finer mesh, with the empty bands raised by HSE06's shift. Tauc's line is fitted where α is 100,000 to 400,000 per cm. The index is at 1550 nm, from that spectrum alone. The index leaves out the defects' absorption, below the Tauc gap or under 0.25 eV in r²SCAN. A nearly gapless cell's index can be a fifth from the others'.", "check_against_measurements": {"summary": "Against measurements on chalcogenide films and glasses, this method's mean error, and its root-mean-square error in a change, were: density 3% low and 4% (32 cases, and 1 with no value); Young's modulus 14% low and 20% (32 cases); index 7% high and 11% (18 cases); dielectric constant κ 4% high and 24% (8 cases, and 2 with no value); Tauc gap 22% low and 29% (27 cases). Over amorphous materials of all sorts, they were 1% high and 2% for 50 bond lengths, and 1% high and 13% for 53 coordination numbers. Between like materials the Tauc gap did no better than predicting no change. There were too few cases to judge dielectric constant κ. No formation energy or thermal conductivity was compared.", "properties": {"density": {"bar": "met", "least_change_taken_as_resolved": "10%"}, "Young's modulus": {"bar": "missed, with an error in a change of 20%, against a bar of 13% and 44% for predicting no change", "least_change_taken_as_resolved": "22%"}, "refractive index": {"bar": "missed, with an error in a change of 11%, against a bar of 3.5% and 22% for predicting no change", "least_change_taken_as_resolved": "13%"}, "mean bond length": {"bar": "missed, with an error in a change of 2.7% among films, against a bar of 2% and 22% for predicting no change", "least_change_taken_as_resolved": "4%"}, "mean coordination number": {"bar": "missed, with an error in a change of 13% (15% among films), against a bar of 10% and 69% for predicting no change", "least_change_taken_as_resolved": "17%"}}, "failed": {"Tauc gap, between like materials": "an error in a change of 29%, against a bar of 9% and 24% for predicting no change"}}, "atoms_in_the_cell": {"Ge": 30, "S": 17, "Se": 53}, "density_g_per_cm3": 3.806, "youngs_modulus_gpa": 16.69, "mean_coordination": 2.6, "mean_bond_length_angstrom": 2.342, "formation_energy_ev_per_atom": -0.203, "bulk_modulus_gpa": 13.26, "shear_modulus_gpa": 6.468, "failures": [], "structure_from_the_learned_potential": {"cubic_cell_side_angstrom": 14.386, "positions_angstrom": {"Ge": [[8.385, 3.376, 6.164], [0.743, 9.251, 2.222], [9.222, 9.24, 11.942], [4.176, 9.261, 3.308], [0.222, 5.268, 10.661], [2.264, 0.318, 11.97], [1.594, 10.86, 8.75], [5.607, 9.394, 12.261], [4.059, 0.166, 3.65], [11.092, 5.382, 1.507], [11.589, 6.852, 10.999], [9.414, 5.824, 8.494], [3.355, 7.989, 0.061], [5.947, 5.197, 7.805], [9.851, 12.675, 11.263], [13.248, 0.877, 5.599], [11.658, 8.762, 2.285], [13.663, 13.199, 10.942], [1.641, 8.385, 5.797], [7.625, 2.808, 9.545], [7.316, 10.041, 5.065], [13.057, 2.327, 1.879], [6.081, 0.918, 12.291], [9.189, 7.706, 3.381], [2.34, 5.274, 7.569], [9.913, 0.417, 4.184], [6.797, 0.554, 2.279], [2.347, 13.685, 6.558], [8.292, 10.747, 8.464], [2.007, 2.528, 5.402]], "S": [[8.145, 1.731, 7.657], [7.428, 6.769, 8.195], [0.823, 10.266, 6.664], [9.546, 9.419, 1.949], [7.983, 1.329, 11.144], [9.85, 7.119, 12.405], [3.041, 4.479, 5.59], [4.793, 10.545, 10.472], [6.373, 4.318, 5.791], [7.549, 7.824, 4.859], [2.936, 1.38, 7.056], [3.728, 12.846, 5.037], [4.167, 9.97, 13.881], [12.191, 7.219, 0.781], [12.412, 4.77, 10.641], [10.191, 13.875, 6.208], [1.918, 1.548, 13.808]], "Se": [[1.522, 3.803, 9.274], [2.457, 10.784, 2.66], [0.221, 7.616, 10.04], [13.747, 11.333, 9.446], [14.193, 12.669, 13.198], [7.594, 9.908, 13.525], [11.035, 7.539, 8.799], [10.204, 4.838, 6.52], [13.145, 10.574, 2.095], [5.967, 1.384, 4.321], [2.6, 3.571, 13.235], [10.963, 1.964, 0.619], [4.4, 7.251, 2.047], [10.147, 10.155, 7.071], [4.284, 0.705, 10.766], [8.225, 12.862, 9.52], [0.619, 0.647, 10.276], [6.691, 13.153, 13.17], [11.549, 14.262, 10.77], [3.12, 12.621, 8.522], [13.345, 8.07, 11.991], [11.044, 4.03, 13.929], [12.248, 0.348, 3.425], [8.802, 5.752, 2.124], [5.749, 7.033, 11.981], [9.416, 11.164, 5.085], [12.436, 4.358, 3.131], [14.122, 3.042, 5.756], [11.065, 10.663, 11.646], [2.163, 1.556, 3.268], [3.521, 6.555, 12.546], [11.345, 7.712, 4.382], [5.443, 3.631, 9.497], [6.042, 10.764, 3.197], [11.384, 1.161, 7.035], [9.101, 2.634, 4.012], [1.007, 8.066, 0.204], [8.985, 13.471, 13.358], [0.115, 13.271, 5.842], [4.0, 8.409, 5.538], [5.709, 2.659, 13.864], [2.09, 12.448, 12.703], [7.621, 2.212, 0.738], [4.118, 6.649, 8.254], [0.497, 7.599, 3.89], [0.563, 6.722, 7.15], [8.688, 13.462, 2.653], [0.671, 4.88, 13.01], [6.31, 10.586, 7.15], [4.85, 13.787, 1.544], [9.257, 4.326, 10.318], [2.83, 9.383, 10.228], [7.901, 9.028, 10.031]]}}, "structure_relaxed_by_dft": {"cubic_cell_side_angstrom": 14.446, "positions_angstrom": {"Ge": [[8.401, 3.434, 6.221], [0.798, 9.314, 2.181], [9.269, 9.312, 11.971], [4.22, 9.335, 3.33], [0.118, 5.294, 10.614], [2.296, 0.321, 11.948], [1.581, 10.825, 8.785], [5.716, 9.323, 12.333], [4.11, 0.112, 3.699], [11.183, 5.42, 1.604], [11.577, 6.876, 11.088], [9.311, 5.933, 8.579], [3.379, 8.071, 0.025], [5.917, 5.237, 7.807], [9.928, 12.742, 11.303], [13.285, 0.822, 5.643], [11.763, 8.804, 2.322], [13.751, 13.208, 10.952], [1.656, 8.422, 5.766], [7.592, 2.865, 9.591], [7.397, 10.127, 5.083], [13.082, 2.383, 1.966], [6.089, 0.953, 12.334], [9.27, 7.774, 3.435], [2.281, 5.261, 7.56], [9.915, 0.442, 4.262], [6.838, 0.585, 2.306], [2.352, 13.669, 6.615], [8.395, 10.851, 8.467], [2.015, 2.45, 5.443]], "S": [[8.201, 1.789, 7.726], [7.318, 6.88, 8.264], [0.779, 10.258, 6.691], [9.649, 9.467, 1.969], [7.982, 1.394, 11.204], [9.858, 7.194, 12.515], [3.035, 4.418, 5.621], [4.893, 9.9, 10.269], [6.4, 4.377, 5.793], [7.615, 7.898, 4.909], [2.946, 1.315, 7.111], [3.77, 12.849, 5.101], [4.252, 10.038, 13.879], [12.312, 7.233, 0.837], [12.352, 4.772, 10.752], [10.21, 13.967, 6.295], [1.895, 1.598, 13.748]], "Se": [[1.336, 3.785, 9.19], [2.509, 10.854, 2.643], [0.054, 7.621, 9.918], [13.773, 11.418, 9.374], [14.371, 12.579, 13.166], [7.677, 10.007, 13.566], [10.97, 7.615, 8.911], [10.167, 4.946, 6.625], [13.251, 10.625, 2.115], [5.988, 1.372, 4.371], [2.612, 3.608, 13.176], [10.927, 2.012, 0.791], [4.392, 7.334, 2.037], [10.21, 10.164, 7.065], [4.323, 0.724, 10.759], [8.359, 12.973, 9.517], [0.63, 0.614, 10.266], [6.721, 13.248, 13.207], [11.666, 14.342, 10.996], [3.15, 12.557, 8.552], [13.372, 8.124, 11.96], [11.146, 4.051, 14.096], [12.242, 0.332, 3.49], [8.887, 5.803, 2.206], [5.996, 6.963, 12.454], [9.5, 11.25, 5.104], [12.47, 4.408, 3.276], [14.187, 2.982, 5.739], [11.131, 10.713, 11.622], [2.193, 1.483, 3.312], [3.687, 6.586, 12.613], [11.431, 7.798, 4.446], [5.393, 3.643, 9.47], [6.092, 10.841, 3.232], [11.458, 1.165, 7.109], [9.132, 2.673, 4.074], [1.029, 8.209, 0.109], [9.031, 13.567, 13.369], [0.12, 13.289, 5.841], [4.022, 8.481, 5.562], [5.665, 2.65, 13.947], [2.214, 12.5, 12.649], [7.613, 2.238, 0.738], [4.046, 6.636, 8.282], [0.586, 7.622, 3.813], [0.543, 6.748, 7.083], [8.737, 13.558, 2.678], [0.708, 4.968, 12.934], [6.406, 10.75, 7.153], [4.905, 13.832, 1.573], [9.098, 4.47, 10.429], [2.71, 9.23, 10.249], [7.905, 9.159, 10.057]]}}, "run_times": ["melt and quench on a learned NEP in LAMMPS, and an anneal on PET-MAD-S 1.6, 6 runs (100 atoms): 736 to 859 s each on 4 vCPUs (AMD EPYC, Intel Xeon).", "r²SCAN+rVV10 relaxation in VASP, 6 runs (100 atoms): 489 to 2,686 s each on 16 vCPUs (AMD EPYC).", "r²SCAN response to a field in VASP, 4 runs (100 atoms): 1,074 to 2,662 s each on 16 vCPUs (AMD EPYC, Intel Xeon).", "r²SCAN+rVV10 force constants in VASP, 4 runs (100 atoms): 486 to 1,100 s each on 16 vCPUs (AMD EPYC, Intel Xeon).", "r²SCAN+rVV10 elastic constants in VASP, 6 runs (100 atoms): 920 to 1,510 s each on 16 vCPUs (AMD EPYC, Intel Xeon).", "HSE06 levels in VASP, 4 runs (100 atoms): 180 to 247 s each on 16 vCPUs (AMD EPYC).", "r²SCAN optical spectrum in VASP, 4 runs (100 atoms): 579 to 915 s each on 16 vCPUs (AMD EPYC, Intel Xeon)."]}